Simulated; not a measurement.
{"formula": "Bi2Sn2S5", "space_group": "P-3m1", "property": "infrared spectrum", "method": {"name": "r²SCAN+rVV10, from the harmonic vibrations at Γ and the Born charges, with the response to a field in r²SCAN", "program": "dft", "known_error": "In our tests of r²SCAN on 200 measured infrared and Raman lines of 41 crystals, half of the frequencies were within 1.6% and nine in ten within 7%, soft ones worst, but no intensity was compared with a measurement."}, "notes": ["By symmetry, the optical modes are 4A1g + 4Eg, seen in Raman spectra alone; and 4A2u + 4Eu, seen in infrared spectra alone.", "Only a few kinds of bond are examined in naming a mode's motion, so it may also stretch others.", "The lines are at their harmonic, transverse frequencies. Stability away from Γ wasn't calculated. Intensities are areas, averaged over directions and for a mole of the formula as it's written. A relative one has the largest as 100, and is null where symmetry forbids the line. Brackets give the direction of the field that is absorbed. Only the main shares of the kinetic energy are given.", "The remaining notes are on the crystal's structure and ground state.", "The ground state's two gaps alone don't show whether spin–orbit coupling has inverted the bands.", "Without spin–orbit coupling, the gap in r²SCAN+rVV10 of a compound of Pb, Bi or Po can be far wider than the real one, as it is in PbTe and Bi₂Te₃.", "With spin–orbit coupling a gap in r²SCAN+rVV10 is usually too narrow, unless the bands are inverted, so it needn't be nearer the real one than the gap without."], "caution": "Some of these results are doubtful; see the notes after them.", "values": {"infrared_active_lines": 8, "strongest_line_cm-1": 62, "its_intensity_km_per_mol": 6562, "total_intensity_km_per_mol": 9566, "highest_polar_longitudinal_frequency_cm-1": 254, "lines": [{"frequency_cm-1": 26, "symmetry": "Eg", "relative_intensity": null, "raman_active": true, "kinetic_energy": "Bi 83%"}, {"frequency_cm-1": 38, "symmetry": "Eu (⊥ c)", "relative_intensity": 21, "raman_active": false, "kinetic_energy": "Sn 70%, Bi 19%"}, {"frequency_cm-1": 49, "symmetry": "A1g", "relative_intensity": null, "raman_active": true, "kinetic_energy": "Bi 76%, S 17%"}, {"frequency_cm-1": 59, "symmetry": "Eg", "relative_intensity": null, "raman_active": true, "kinetic_energy": "Sn 90%"}, {"frequency_cm-1": 62, "symmetry": "Eu (⊥ c)", "relative_intensity": 100, "raman_active": false, "kinetic_energy": "S 75%, Bi 25%", "motion": "stretches Bi–S"}, {"frequency_cm-1": 86, "symmetry": "A2u (∥ c)", "relative_intensity": 0, "raman_active": false, "kinetic_energy": "Sn 52%, Bi 32%, S 15%"}, {"frequency_cm-1": 131, "symmetry": "A1g", "relative_intensity": null, "raman_active": true, "kinetic_energy": "Sn 84%"}, {"frequency_cm-1": 141, "symmetry": "Eg", "relative_intensity": null, "raman_active": true, "kinetic_energy": "S 94%", "motion": "stretches Bi–S"}, {"frequency_cm-1": 176, "symmetry": "Eu (⊥ c)", "relative_intensity": 5, "raman_active": false, "kinetic_energy": "S 96%"}, {"frequency_cm-1": 180, "symmetry": "A2u (∥ c)", "relative_intensity": 16, "raman_active": false, "kinetic_energy": "S 80%", "motion": "stretches Bi–S"}, {"frequency_cm-1": 212, "symmetry": "Eu (⊥ c)", "relative_intensity": 4, "raman_active": false, "kinetic_energy": "S 98%", "motion": "stretches Bi–S"}, {"frequency_cm-1": 216, "symmetry": "Eg", "relative_intensity": null, "raman_active": true, "kinetic_energy": "S 97%", "motion": "stretches Bi–S"}, {"frequency_cm-1": 235, "symmetry": "A2u (∥ c)", "relative_intensity": 0, "raman_active": false, "kinetic_energy": "S 97%"}, {"frequency_cm-1": 245, "symmetry": "A1g", "relative_intensity": null, "raman_active": true, "kinetic_energy": "S 89%", "motion": "stretches Bi–S"}, {"frequency_cm-1": 253, "symmetry": "A2u (∥ c)", "relative_intensity": 0, "raman_active": false, "kinetic_energy": "S 87%", "motion": "stretches Bi–S"}, {"frequency_cm-1": 259, "symmetry": "A1g", "relative_intensity": null, "raman_active": true, "kinetic_energy": "S 87%", "motion": "stretches Bi–S"}]}, "structure": {"cell": {"a": 4.047, "c": 16.063}, "sites": [["Bi", "2c", 0, 0, 0.3269], ["Sn", "2d", "1/3", "2/3", 0.1063], ["S", "1a", 0, 0, 0], ["S", "2d", "1/3", "2/3", 0.4142], ["S", "2d", "1/3", "2/3", 0.79]], "relaxed_in": "r²SCAN+rVV10", "starting_structure": "a calculated one, made by putting other elements into a structure from the Materials Project or the Crystallography Open Database and relaxing it with the learned potential PET-OMat"}, "ground_state": {"method": "r²SCAN+rVV10", "program": "dft", "energy_above_hull_meV_per_atom": 58, "magnetic_order": "none"}, "notes_on_the_results": {"notes": ["The Born charges, as means over directions and each element's atoms, are 5.51 for Bi, 4.24 for Sn and −3.90 for S. A line's dipole needn't follow from the mean Born charges, since their principal values run from 2.99 to 6.77 for Bi, from 2.62 to 5.06 for Sn and from −4.83 to −1.29 for S.", "Spin–orbit coupling more than halves the gap in r²SCAN+rVV10, so these values, which leave it out, may be far off."]}, "run_times": {"this_property": ["r²SCAN+rVV10 finite-difference Γ-point phonons with their ground state, 2 runs (9 atoms): 59 s (225 k-points) and 6.2 min (900 k-points) on 16 vCPUs (Intel Xeon).", "r²SCAN DFPT permittivity and Born charges with their ground state (9 atoms, 225 k-points, 1,152-point k-mesh for the density and further k-points of its own for the field's response): 2.9 min on 4 vCPUs (Intel Xeon 6975P-C).", "Together these used 2.1 vCPU-hours."]}}